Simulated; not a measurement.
{"property": "how strain changes a hop's barrier", "host": "β-Ga2O3", "formula": "Ga2O3", "defect": "an interstitial Mn", "symbol": "Mn_i", "method": "Plane-wave PAW DFT, in a supercell of 170 sites with one k-point away from Γ, Gaussian smearing of 0.01 eV and no symmetry, at 0 K and without vibrations, dispersion or spin–orbit coupling. The starts are the lowest form and the highest saddle of the lowest path for long-range travel that a search with elastic bands had found in r²SCAN, without strain and with an older build. r²SCAN relaxed the atoms to 0.005 eV/Å without strain, and to 0.01 at each strain of the series. The saddle, to twice those forces, came from a minimum-mode search that tested its curvature and order once but not its ends, and was mostly followed by relaxations across that mode and our own Newton steps along it. HSE06 and PBEsol each moved the atoms again, without strain. Each method has its own lattice and elastic constants, and its cutoff's middle is 570 eV in r²SCAN, 510 eV in HSE06 and 510 eV in PBEsol. Each relaxed cell was searched for lower electronic states, with an open shell's net spin held. A strained one starts from the unstrained structure and magnetic order, so another form may come lower under strain. Dipoles come from the stress less the perfect supercell's, averaged over the defect's own symmetry. Charged formation energies have Kumagai and Oba's correction, with r²SCAN's static permittivity and its slope in the strain. Their dipoles take the band edge's own slope, in place of the program's estimated offset. A barrier is a plain difference of energies.", "known_error": "This kind missed its check against measurements. The main methods missed five measured migration volumes, all small, by 93% of their mean size on average. Only one was in a host with a gap, germanium, where r²SCAN has the right sign but over twice the size. No saddle's anisotropy was checked. A migration volume can depend on the supercell's size, mostly in oxides and Ge. In r²SCAN a larger supercell changed 13 of 77 migration volumes by over 10% and 0.5 Å³, with a median of 19% among those. Ten of them were among the 32 in oxides, and two among the five in Ge.", "definitions": "Strain and stress are positive in tension. The conventional cell's a lies along x and its b in the plane of x and y, and tensors are listed as xx, yy, zz, yz, xz and xy. The elastic dipole is minus the formation energy's slope in the strain, with the atoms' chemical potentials fixed. The relaxation volume is that energy's slope in the pressure, where 1 Å³ is 6.24 meV/GPa. It's the crystal's change of volume at a fixed number of sites. An atom's listed neighbours are only its nearest, and may leave out bonds that are over about a tenth longer. A charged defect's values depend on where its electrons go, and have the Fermi level tied to the valence band's top unless they name the conduction band. Where a strain splits either edge, dipoles and slopes take its mean. The barrier is the saddle's energy over the lowest form's, which needn't lie beside it, and leaves out the defect's formation. The migration dipole is the saddle's less the mean over the lowest form's orientations, and a positive migration volume means that pressure raises the barrier. Under biaxial strain the crystal is a film on the named plane with a free face, and under uniaxial stress a bar along the named direction with free sides, both by linear elasticity.", "notes": ["Another form lay within 0.15 eV of the lowest, and could fall below it under strain.", "This charge needn't be the stable one at a given Fermi level.", "Without strain, one such path runs only along one line, or any equivalent one, and the search found none as low that spreads further.", "All the methods share a supercell and k-point that needn't have the host's symmetry. Where an unpaired electron has nearly equal orbitals to choose from, that can pick one or turn the dipole.", "At a biaxial strain of -2% in r²SCAN, the lowest form may have changed its form, as an atom moved 0.31 Å."], "host_crystal": {"space_group": "C2/m", "a_b_c_Å": {"r²SCAN": [12.256, 3.04, 5.809], "HSE06": [12.279, 3.042, 5.808], "PBEsol": [12.279, 3.047, 5.81]}, "β_in_r²SCAN_degrees": 103.8, "volume_per_atom_Å3": {"r²SCAN": 10.51, "HSE06": 10.53, "PBEsol": 10.56}, "bulk_modulus_GPa": {"r²SCAN": 181, "HSE06": 181, "PBEsol": 168}, "elastic_constants_in_r²SCAN_GPa": {"C11": 243, "C12": 126, "C13": 138, "C15": -20, "C22": 355, "C23": 84, "C25": 13, "C33": 355, "C35": 9, "C44": 55, "C46": 19, "C55": 74, "C66": 99}, "band_gap_eV": {"r²SCAN": 3.02, "HSE06": 4.19, "PBEsol": 2.23}, "gap_under_pressure_meV_per_GPa": {"r²SCAN": 45.0, "HSE06": 46.3, "PBEsol": 45.6}}, "lowest_form": {"charge": 2, "net_spin_μB": 5, "structure_in_r²SCAN": {"point_group_within_0.04_Å": "m", "in_words": "One Mn lies between the sites, with 4 O at 1.91 to 2.04 Å and 2 Ga at 2.50 to 2.65 Å. One Ga lies between the sites, with 4 O at 1.81 to 1.93 Å. A site of Ga, which in the perfect crystal has 4 neighbours at a mean 1.84 Å, is empty, with 3 O at 1.88 to 1.91 Å and 1 O at 2.10 Å from its middle. The host's other largest moves are Ga by 0.49 Å. The largest moments, in μB, are 4.32 on Mn, 0.11 on O, 0.10 on O and 0.10 on O.", "nearest_atoms_Å": ["Ga -1.26 -0.01 0.23", "Mn 1.39 0.01 0.13", "O -1.19 1.54 -0.70", "O -1.19 -1.56 -0.70", "O 0.08 -0.01 1.51", "O 1.40 0.00 -1.80", "O -3.18 -0.01 0.23", "O 2.79 1.48 0.20", "O 2.80 -1.47 0.19", "Ga 3.41 -0.01 -1.34"]}, "Bader_charges_and_volumes_in_r²SCAN": "Mn +1.40 e and 10.6 Å³; Ga +1.92 e and 7.4 Å³; the perfect host's Ga +1.99 e and 7.7 Å³; the perfect host's O -1.33 e and 12.4 Å³", "elastic_dipole_eV": {"r²SCAN": [23.5, 11.6, 23.2, 0.0, -4.0, 0.0], "HSE06": [24.5, 12.1, 22.9, 0.0, -3.9, 0.0], "PBEsol": [20.8, 10.4, 21.5, 0.0, -3.2, 0.0]}, "relaxation_volume_Å3": {"r²SCAN": 17.6, "HSE06": 18.1, "PBEsol": 17.1}, "relaxation_volume_with_the_Fermi_level_at_the_conduction_band_Å3": {"r²SCAN": 32.0, "HSE06": 32.9, "PBEsol": 31.7}}, "saddle": {"charge": 2, "net_spin_μB": 5, "structure_in_r²SCAN": {"point_group_within_0.04_Å": "1", "in_words": "One Mn lies between the sites, with 2 O at 1.85 to 1.87 Å and 2 Ga at 2.52 to 2.63 Å. The host's other largest moves are Ga by 0.45 Å, O by 0.41 Å, Ga by 0.37 Å and O by 0.36 Å. The largest moments, in μB, are 4.31 on Mn, 0.11 on O and 0.10 on O.", "nearest_atoms_Å": ["Mn 0.00 0.00 0.00", "O -1.63 -0.79 0.38", "O 1.51 0.88 -0.67", "Ga 2.02 0.88 1.24", "Ga -1.99 -0.78 -1.53"]}, "Bader_charges_and_volumes_in_r²SCAN": "Mn +1.38 e and 10.1 Å³", "elastic_dipole_eV": {"r²SCAN": [21.2, 13.5, 8.7, 0.2, 2.5, 4.9], "HSE06": [22.0, 13.8, 7.8, 0.5, 3.0, 5.1], "PBEsol": [18.7, 12.2, 8.8, 0.1, 2.3, 4.2]}, "relaxation_volume_Å3": {"r²SCAN": 13.9, "HSE06": 14.0, "PBEsol": 13.7}, "relaxation_volume_with_the_Fermi_level_at_the_conduction_band_Å3": {"r²SCAN": 28.4, "HSE06": 28.9, "PBEsol": 28.3}}, "hop": {"largest_moves_between_its_ends": "Mn by (0.3, -1.5, -0.6) Å", "barrier_eV": {"r²SCAN": 0.61, "HSE06": 0.69, "PBEsol": 0.59}, "migration_dipole_eV": {"r²SCAN": [-2.3, 1.9, -14.6, 0.2, 6.4, 4.9], "HSE06": [-2.5, 1.6, -15.1, 0.5, 6.9, 5.1], "PBEsol": [-2.1, 1.8, -12.8, 0.1, 5.5, 4.2]}, "migration_volume_Å3": {"r²SCAN": -3.7, "HSE06": -4.1, "PBEsol": -3.4}, "slopes_of_the_barrier": {"meV_per_%_of_biaxial_strain": {"(0 0 1)": {"r²SCAN": -98, "HSE06": -92, "PBEsol": -88}}, "meV_per_%_of_strain_under_uniaxial_stress": {"[1 0 0]": {"r²SCAN": -42, "HSE06": -41, "PBEsol": -36}}}, "classical_rates_with_an_assumed_prefactor_of_1e13_per_s": {"at_400_°C": {"log10_of_hops_per_s": {"r²SCAN": 8.4, "HSE06": 7.8, "PBEsol": 8.6}, "factor_at_1_GPa_of_pressure": {"r²SCAN": 1.5, "HSE06": 1.6, "PBEsol": 1.4}, "range_of_the_methods_in_decades": 0.7}, "at_1000_°C": {"log10_of_hops_per_s": {"r²SCAN": 10.6, "HSE06": 10.3, "PBEsol": 10.7}, "factor_at_1_GPa_of_pressure": {"r²SCAN": 1.2, "HSE06": 1.3, "PBEsol": 1.2}, "range_of_the_methods_in_decades": 0.4}}}, "agreement_of_the_methods": "Each of the defect's volumes and slopes has 3 methods. Of the 7 that aren't close to zero, they agree on every sign, and their range is a median 6% of the largest size.", "series_in_r²SCAN": {"hydrostatic_pressure": {"volume_change_%": [-1.5, 0.0, 1.5], "pressure_GPa": [2.8, 0.0, -2.63], "lowest_form": {"mean_distance_from_Mn_to_its_4_nearest_O_Å": [1.968, 1.977, 1.985]}, "saddle": {"mean_distance_from_Mn_to_its_2_nearest_O_Å": [1.853, 1.859, 1.864]}, "barrier_eV": [0.55, 0.613, 0.675]}, "biaxial_strain_on_(0 0 1)": {"strain_%": [-2.0, -1.0, 0.0, 1.0, 2.0], "stress_GPa": [-6.97, -3.54, 0.0, 3.55, 7.05], "volume_change_per_unit_strain": 1.37, "lowest_form": {"mean_distance_from_Mn_to_its_4_nearest_O_Å": [1.983, 1.974, 1.977, 1.983, 1.991]}, "saddle": {"mean_distance_from_Mn_to_its_2_nearest_O_Å": [1.842, 1.85, 1.859, 1.868, 1.877]}, "barrier_eV": [0.955, 0.738, 0.613, 0.532, 0.475]}, "uniaxial_stress_along_[1 0 0]": {"strain_%": [-1.0, 0.0, 1.0], "stress_GPa": [-1.54, 0.0, 1.56], "volume_change_per_unit_strain": 0.38, "lowest_form": {"mean_distance_from_Mn_to_its_4_nearest_O_Å": [1.975, 1.977, 1.979]}, "saddle": {"mean_distance_from_Mn_to_its_2_nearest_O_Å": [1.854, 1.859, 1.864]}, "barrier_eV": [0.656, 0.613, 0.571]}}, "run_times": ["r²SCAN relaxation and search for lower states of the perfect supercell, in the DFT code (170 atoms): 139 s on 8 vCPUs (AMD EPYC).", "r²SCAN relaxation and search for lower states, in the DFT code (171 atoms): 432 s on 8 vCPUs (AMD EPYC).", "r²SCAN relaxations and searches for lower states under strain of the perfect supercell, in the DFT code, 3 runs (170 atoms): 254 to 506 s each on 8 vCPUs (AMD EPYC).", "r²SCAN relaxations and searches for lower states under strain, in the DFT code (171 atoms): 2,503 s on 8 vCPUs (AMD EPYC).", "r²SCAN saddle search and search for lower states, in the DFT code (171 atoms): 1,972 s on 8 vCPUs (AMD EPYC).", "r²SCAN saddle searches and searches for lower states under strain, in the DFT code (171 atoms): 2,172 s on 8 vCPUs (AMD EPYC).", "HSE06 relaxation and search for lower states of the perfect supercell, in the DFT code (170 atoms): 29 s on one H200.", "HSE06 relaxation and search for lower states, in the DFT code (171 atoms): 39 s on one H200.", "HSE06 saddle search and search for lower states, in the DFT code (171 atoms): 33 s on one H200.", "PBEsol relaxation and search for lower states of the perfect supercell, in the DFT code (170 atoms): 99 s on 8 vCPUs (AMD EPYC).", "PBEsol relaxation and search for lower states, in the DFT code (171 atoms): 301 s on 8 vCPUs (AMD EPYC).", "PBEsol saddle search and search for lower states, in the DFT code (171 atoms): 261 s on 8 vCPUs (AMD EPYC)."]}